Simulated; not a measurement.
{"formula": "Ba3Al3P5", "space_group": "R-3c", "property": "surface energy and band edges", "of": {"face": "(1 0 -1 1)", "terminations": ["Ba, with BaAlP at 0.30 Å beneath it as cut", "P, with 2 Ba at 0.63 Å beneath it as cut"]}, "method": {"name": "r²SCAN+rVV10 on a slab", "program": "dft"}, "notes": ["The cut breaks 13.0 Ba–P (3.15 to 3.76 Å) and 1.9 Al–P (2.32 to 2.44 Å) bonds per nm², for the two new faces together.", "The slab's two sides differ, so its energy and stress are their means, and any pair of numbers is in the order of the terminations.", "The slab is bare and stoichiometric. A learned potential (PET-OMat) chose its cut.", "The remaining notes are on the crystal's structure and ground state.", "The gap in r²SCAN+rVV10 is typically 20 to 30% too narrow, by our tests."], "caution": "Some of these results are doubtful; see the notes after them.", "structure": {"cell": {"a": 14.593, "c": 29.032}, "sites": [["Ba", "6a", 0, 0, 0.25], ["Ba", "12c", 0, 0, 0.1006], ["Ba", "36f", 0.0231, 0.473, 0.3262], ["Al", "18e", 0.2704, 0, 0.25], ["Al", "36f", 0.0311, 0.4763, 0.0485], ["P", "18e", 0.6347, 0, 0.25], ["P", "36f", 0.0416, 0.2269, 0.9303], ["P", "36f", 0.0634, 0.2018, 0.3116]], "relaxed_in": "r²SCAN+rVV10", "starting_structure": "a measured one from the Crystallography Open Database", "slab": {"atoms": 132, "thickness_A": 23.2, "surface_cell": {"a": 12.83, "b": 12.83, "gamma": 110.7}}}, "values": {"mean_surface_energy_J_per_m2": null, "ionisation_energy_eV": null, "electron_affinity_eV": null}, "ground_state": {"method": "r²SCAN+rVV10", "program": "dft", "energy_above_hull_meV_per_atom": 0, "magnetic_order": "none"}, "notes_on_the_results": {"notes": ["As cut, the slab has an electric field inside, from a polar cut or from charge that passes between its sides, and it wasn't relaxed. Another termination of this face needn't have one. Such a field tilts a slab's levels, and makes its energy depend on its thickness. So its figures are unreliable, and none is given as a value."], "on_the_method": {"known_error": "None applies, since it gives no value."}}, "run_times": {"this_property": ["The learned potential PET-OMat, first guess at the structure, which DFT may not use (66 atoms): 9 s on 4 vCPUs (Intel Xeon).", "The learned potential PET-OMat, screening and relaxations of candidate slabs, 5 runs: from 8 s (at most 128 atoms) to 19 min (at most 200 atoms, 11 faces) on 16 vCPUs, summing to 24 min.", "r²SCAN+rVV10 relaxation in a fixed cell, 8 runs (4 k-points, cell with vacuum): from 35 s (66 atoms, 6 steps) to 5.0 min (198 atoms, 4 steps) on 16 vCPUs, summing to 16 min.", "r²SCAN+rVV10 single point, 20 runs: from 9 s (66 atoms, 1 k-point, cell with vacuum) to 6.4 min (132 atoms, 25 k-points, cell with vacuum) on 16 vCPUs, summing to 28 min.", "r²SCAN+rVV10 single point with band energies, 5 runs: from 10 s (66 atoms, 9 k-points, bands at 1 k-point) to 7.4 min (132 atoms, 4 k-points, bands at 14 k-points, cell with vacuum) on 16 vCPUs, summing to 20 min.", "HSE06 single point with band energies (66 atoms, 4 k-points, bands at 1 k-point): 39 s on 32 vCPUs (Intel Xeon).", "HSE06 single point, 4 runs (1 k-point, cell with vacuum): from 31 s (66 atoms) to 1.9 min (132 atoms) on 16 vCPUs (AMD EPYC), summing to 5.0 min.", "Together these used 25 vCPU-hours.", "These runs were for 6 cuts of its faces together."]}}